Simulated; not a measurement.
{"formula": "Sr2YAg5S6", "space_group": "C2/m", "property": "point defect", "of": {"defect": "Sr on Y's site"}, "method": {"name": "HSE06 supercell at one k-point, with the atoms held where r²SCAN left them after a search in PBEsol, and corrected for its size", "program": "VASP 6.6.1, with our DFT code for the band gap and the permittivities, and pydefect 0.10.1 for the correction"}, "notes": ["Charges from +1 to −1 were calculated, in a supercell of 70 atoms whose images lie 11.2 Å apart. There, at one mean-value k-point, away from Γ, VASP relaxed eight defect structures with PBEsol, and then, with r²SCAN, the best at each charge that the defect held. A relaxation stops, often at its first step in the second functional, once it is predicted to gain under 4 meV more in the first or 8 meV in the second, and that gain is counted. One that runs out of steps may have up to 50 meV left. The size correction (after Kumagai and Oba) uses a static permittivity of 13.9 to 15.1 by axis.", "Only the nearest neighbours are listed, so longer bonds may be left out.", "A shallow level's depth isn't the hybrid's own, since the model takes its mass and permittivity from the study in r²SCAN.", "The remaining notes are on the crystal's structure and ground state.", "r²SCAN puts Cu's and Ag's filled d levels too high, so such a compound's gap is typically 0.6 to 1.1 eV too narrow, and can close."], "caution": "Some of these results are doubtful; see the notes after them.", "structure": {"cell": {"a": 13.724, "b": 4.048, "c": 11.226, "beta": 96.6}, "sites": [["Ag", "2a", 0, 0, 0], ["Ag", "4i", 0.0122, 0, 0.2509], ["Ag", "4i", 0.3479, 0, 0.0415], ["Sr", "4i", 0.2568, 0, 0.6953], ["Y", "2d", 0, 0.5, 0.5], ["S", "4i", 0.1289, 0, 0.4504], ["S", "4i", 0.1579, 0, 0.1135], ["S", "4i", 0.3998, 0, 0.271]], "relaxed_in": "r²SCAN", "starting_structure": "a calculated one, made by putting other elements into a structure from the Materials Project or the Crystallography Open Database and relaxing it with the learned potential PET-OMat"}, "values": {"host_band_gap_eV": 2.29, "stable_charges": [0, -1], "transition_levels": [{"charges": "0/-1", "above_valence_band_eV": 0.06, "below_conduction_band_eV": 2.23, "kind": "shallow acceptor"}]}, "ground_state": {"method": "r²SCAN", "program": "our DFT code", "energy_above_hull_meV_per_atom": 0, "magnetic_order": "none"}, "notes_on_the_results": {"notes": ["VASP then ran HSE06 on two of the defect's structures and on the perfect cell, with the atoms held. Those are the states that were stable in r²SCAN or might become so, and the hybrid hasn't tested any other charge. The valence-band top is the perfect cell's highest level, moved by r²SCAN's step from its k-point to the true top, and the gap of 2.3 eV is HSE06's by our DFT code.", "As the Fermi level rises through the gap, the defect's charge goes from 0 to −1. (0/−1) is shallow: no deeper state of its hole was found, and a hydrogen-like model with a calculated band mass of 0.91 free-electron masses binds it by roughly 0.059 eV. No positive state was found to be stable in the gap.", "Counting from the valence-band top, the study from r²SCAN's energies, in the same gap, has (0/−1) shallow, about 0.059 eV from the valence-band top by a hydrogen-like model.", "At a charge of −1, it has 6 S at 2.92 Å and 4 Ag at 3.44 Å, where Y had 6 S at 2.78 Å and 4 Ag at 3.47 Å.", "In HSE06 some of the charge is in a band at a charge of 0, so that state is left out.", "These further numbers aren't settled. A state at a charge of 0 isn't counted, since some of the charge is in a band. If it is counted, then by HSE06's own states, at 0 and −1, (0/−1) lies 0.10 eV above the valence-band top. The energy of so spread a hole depends on the cell. At its one k-point, the perfect crystal's highest filled level lies 0.10 eV below the valence-band top, and the hole gains up to 0.08 eV by exchange with itself."], "on_the_method": {"known_error": "This sort of defect wasn't checked systematically, but donors' levels deeper than 0.1 eV were 0.3 eV from measured ones on average, and anion vacancies' 0.5 eV."}}, "run_times": {"this_property": ["Our DFT code, r²SCAN single point (14 atoms, 36 k-points): 16 s on 4 vCPUs (Intel Xeon Platinum 8488C).", "Our DFT code, HSE06 single point with band energies (14 atoms, 36 k-points, bands at 2 k-points): 69 s on 16 vCPUs (AMD EPYC).", "Our DFT code, r²SCAN single point with band energies (14 atoms, 96 k-points, bands at 4 k-points): 42 s on 4 vCPUs (Intel Xeon).", "Our DFT code, r²SCAN DFPT Γ-point phonons, permittivity and Born charges with their ground state (14 atoms, 60 k-points, further k-points of its own for the field's response): 82 s on 16 vCPUs (AMD EPYC).", "pydefect, finite-size charge corrections, 10 runs: 2 to 3 s each on 4 vCPUs (AMD EPYC), summing to 25 s.", "Its runs, timed or not, include those on the perfect crystal, and the semilocal search for the defect's structures."]}}